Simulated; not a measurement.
{"formula": "MnGeO3", "space_group": "Pbca", "property": "relaxed structure and ground state", "method": {"name": "LDA", "program": "dft", "in_general": "The crystal is relaxed with density functional theory in a plane-wave PAW code, using LDA, the local density approximation, with spin. DFT starts from a learned potential's guess (PET-MAD or PET-OMat) where that lies near the starting structure, and from the starting structure too where the guess goes far. A few collinear magnetic orders are tried wherever a moment survives, and the relaxation keeps the starting symmetry unless such an order lowers it. All this is at 0 K, for perfectly ordered crystals, without zero-point energy, spin–orbit coupling, a Hubbard U or long-range dispersion forces.", "caveats": ["Its PAW files were made for PBE, and in tests two programs' LDA formation energies typically differed by 0.01 eV per atom, and by 0.02 in oxides."]}, "caution": "Some of these results are doubtful; see the notes after them.", "values": {"volume_Å3_per_atom": 11.6, "density_g_per_cm3": 5.03, "formation_energy_eV_per_atom": -1.661, "band_gap_eV": 0.14, "least_direct_gap_eV": 0.15, "magnetic_order": "antiferromagnetic", "net_spin_moment_μB_per_formula_unit": 0.0, "largest_atomic_spin_moment_μB": 3.88}, "structure": {"cell": {"a": 5.372, "b": 19.02, "c": 9.08}, "sites": [["Mn", "8c", 0.1383, 0.1227, 0.1511], ["Mn", "8c", 0.1556, 0.1218, 0.5065], ["Ge", "8c", 0.0423, 0.7292, 0.6574], ["Ge", "8c", 0.1979, 0.0298, 0.8352], ["O", "8c", 0.0261, 0.6794, 0.1639], ["O", "8c", 0.044, 0.6896, 0.4858], ["O", "8c", 0.1219, 0.5574, 0.6776], ["O", "8c", 0.1718, 0.5709, 0.9855], ["O", "8c", 0.1684, 0.192, 0.7158], ["O", "8c", 0.1925, 0.5623, 0.3344]], "relaxed_in": "LDA", "starting_structure": "a calculated one from the Materials Project", "before_relaxation": {"space_group": "Pbca", "cell": {"a": 5.474, "b": 19.251, "c": 9.21}, "sites": [["Mn", "8c", 0.1404, 0.1235, 0.1537], ["Mn", "8c", 0.1486, 0.1225, 0.5171], ["Ge", "8c", 0.0368, 0.7293, 0.6567], ["Ge", "8c", 0.1989, 0.0273, 0.8374], ["O", "8c", 0.0247, 0.6803, 0.16], ["O", "8c", 0.0458, 0.6894, 0.4887], ["O", "8c", 0.1146, 0.555, 0.6852], ["O", "8c", 0.1773, 0.5692, 0.9854], ["O", "8c", 0.1793, 0.1936, 0.7212], ["O", "8c", 0.1948, 0.5635, 0.3398]]}}, "notes_on_the_results": {"notes": ["Relaxed MnGeO₃: space group Pbca, 80 atoms in the primitive cell, 11.60 Å³ per atom, 5.03 g/cm³", "Neighbours: Mn1 has 6 O at 2.03 to 2.22 Å [MnO₆ octahedron, angles 81 to 102°]. Mn2 has 6 O at 2.01 to 2.32 Å [MnO₆ octahedron, uneven bonds, angles 72 to 108°]. Ge1 and Ge2 have 4 O at 1.72 to 1.81 Å [GeO₄ tetrahedron, angles 95 to 118°]. O1 and O6 have 1 Ge at 1.74 to 1.75 Å and 3 Mn at 2.09 to 2.22 Å. O2 and O4 have 1 Ge at 1.72 to 1.73 Å and 2 Mn at 2.01 to 2.07 Å. O3 and O5 have 2 Ge at 1.76 to 1.81 Å (119 to 126° apart) and 1 Mn at 2.31 to 2.32 Å. The shortest Mn–Ge distance is 2.95 Å, Mn–Mn 2.96 Å and Ge–Ge 3.10 Å.", "Formation energy: −1.661 eV per atom, from α-Mn (space group I-43m), Ge (space group Fd-3m) and O₂ molecules.", "Magnetism: antiferromagnetic, with no net moment. Spins are opposed in all of the Mn1–Mn2 pairs at 2.96 Å and in all at 3.13 Å. The moments within atomic spheres, whose radii are about 0.4 of each atom's shortest bond and so grow with it, are Mn1 ±3.88, Mn2 ±3.85 μB.", "This is the lowest state found from 86 collinear starts. On the structure relaxed from parallel spins, rougher runs with fewer k-points give the states these energies in meV per Mn, by the share of pairs that are opposed: all of Mn1–Mn2 at 3.08 Å, all of Mn1–Mn1 at 3.20 Å and none of Mn1–Mn2 at 5.01 Å, −52; this order (all of Mn1–Mn2 at 3.08 Å, none of Mn1–Mn1 at 3.20 Å and none of Mn1–Mn2 at 5.01 Å), −52; all of Mn1–Mn2 at 3.08 Å, all of Mn1–Mn1 at 3.20 Å and all of Mn1–Mn2 at 5.01 Å, −52; parallel, 0. With each relaxed and with the full k-points, this state lies 61 meV per Mn below parallel spins. The order that is lowest in the list has no final run to set against this one, so the pattern of the opposed spins is in doubt. The list leaves out further states, from −51 up.", "By our own fit to the orders' energies, the couplings compete. So a non-collinear order, which this search leaves out, may be lower.", "Band gap (LDA): 0.14 eV, indirect, from the zone-boundary point k = (0, 0, 0.5) to Γ. The least direct gap is 0.15 eV, at Γ. Here k is in the reciprocal axes of the conventional cell."], "on_the_method": {"caveats": ["The order that is lowest in the list has no final run to set against this one, so the pattern of the opposed spins is in doubt.", "By our own fit to the orders' energies, the couplings compete. So a non-collinear order, which this search leaves out, may be lower."]}}, "run_times": {"this_calculation": ["The learned potential PET-OMat, first guess at the structure, which DFT may not use (80 atoms): 13 s on 4 vCPUs (AMD EPYC).", "LDA single point, 92 runs (spin-polarised): from 21 s (80 atoms, 12 k-points) to 6.2 min (80 atoms, 96 k-points) on 16 vCPUs, summing to 2.9 h.", "LDA relaxation, 5 runs (80 atoms, spin-polarised): from 69 s (24 k-points, 6 steps) to 11 min (40 k-points, 6 steps) on 16 vCPUs, summing to 21 min.", "LDA single point with band energies, 2 runs (80 atoms, 40 k-points, spin-polarised): 3.0 min (bands at 44 k-points) and 11 min (bands at 8 k-points) on 16 vCPUs.", "Together these used 56 vCPU-hours."]}}